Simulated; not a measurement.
{"formula": "CoNi2Zn4", "space_group": "I4/mmm", "property": "magnetic ordering temperature, exchange couplings and magnons", "method": {"name": "r²SCAN linear response, with a classical Monte Carlo", "program": "The DFT code and UppASD 6.0.2"}, "notes": ["The spins are turned slightly, with all the electrons free to relax, and the energy is mapped on E = −Σ J e·e over pairs of unit vectors, so a positive J favours parallel spins.", "The Curie–Weiss temperature is much rougher than an ordering temperature, and can have the wrong sign where couplings compete.", "A coupling's neighbours are the number of such pairs that an atom of its first site has, on average.", "The remaining notes are on the crystal's structure and ground state.", "r²SCAN puts the magnetic metals Cr, Fe and Co too low in energy beside many of their compounds, so one that has been made can seem unstable, most of all where that element is among its competing phases."], "caution": "Some of these results are doubtful; see the notes after them.", "values": {"neel_temperature_K": null, "mean_field_temperature_K": 204, "curie_weiss_temperature_K": -275, "model_keeps_the_order": true, "magnon_bandwidth_meV": 217, "fastest_magnon_speed_km_per_s": 150, "mean_spins_with_what_they_induce_μB": {"Co": 0.6}, "chief_couplings": [{"pair": "Co–Co", "distance_Å": 4.89, "neighbours": 4, "spins": "opposed", "J_meV": 1.1}, {"pair": "Co–Co", "distance_Å": 4.89, "neighbours": 4, "spins": "parallel", "J_meV": 0.5}, {"pair": "Co–Co", "distance_Å": 5.61, "neighbours": 4, "spins": "opposed", "J_meV": -11.8}, {"pair": "Co–Co", "distance_Å": 5.72, "neighbours": 2, "spins": "parallel", "J_meV": -2.3}, {"pair": "Co–Co", "distance_Å": 7.93, "neighbours": 2, "spins": "parallel", "J_meV": -1.3}, {"pair": "Co–Co", "distance_Å": 7.93, "neighbours": 2, "spins": "parallel", "J_meV": -0.7}, {"pair": "Co–Co", "distance_Å": 8.01, "neighbours": 8, "spins": "opposed", "J_meV": -1.0}, {"pair": "Co–Co", "distance_Å": 9.78, "neighbours": 8, "spins": "parallel", "J_meV": 0.6}, {"pair": "Co–Co", "distance_Å": 11.21, "neighbours": 4, "spins": "parallel", "J_meV": 1.1}]}, "structure": {"cell": {"a": 5.606, "c": 5.725}, "sites": [["Co", "2a", 0, 0, 0], ["Ni", "4c", 0, 0.5, 0], ["Zn", "8f", 0.25, 0.25, 0.25]], "relaxed_in": "r²SCAN", "starting_structure": "a calculated one from the Alexandria database"}, "ground_state": {"method": "r²SCAN", "program": "dft", "energy_above_hull_meV_per_atom": 93, "magnetic_order": "antiferromagnetic"}, "notes_on_the_results": {"notes": ["The state that began with all its spins parallel has lost its moments, and lies 22 meV per spin above this order in r²SCAN, which is far less than parallel spins do in the model. So its spins don't follow the model, and none of these values can be relied on.", "In this calculation it is a metal.", "All of one atom's couplings add up to: Co +51.4 meV. In such a sum each counts as positive where it favours this order. The model fades them out between 12 and 24 Å, and each sum is of the faded ones, though the chief couplings are given whole. Pairs that the crystal's symmetry relates have different couplings in this order, which no Heisenberg model on a rigid lattice would give. The couplings are therefore averaged, and then add up to: Co +52.7 meV. In the model, parallel spins lie 62 meV per spin above this order, with the structure held.", "In the model this order is stable against every small turn, so no spiral, canting or other order lies lower. That is for the averaged couplings. With those that were calculated, a small turn lowers this order's energy. But the DFT code, with all the couplings that its k-mesh gives and none faded out, warned that the order is unstable. So it is doubtful that the order holds, though the model keeps it.", "In a classical Monte Carlo (UppASD) it orders at 138 K, against 204 K in mean field. In one direction the order has next to no stiffness, so the Monte Carlo's figure depends much on the shape of the sample that was simulated, and isn't given as a value.", "The magnons are from linear spin-wave theory without anisotropy. The long waves' speed in the slowest direction couldn't be settled. The higher magnons would be broadened by the electrons' spin flips. The model holds these small moments at a fixed size, so its magnons may be far off.", "The response is on a k-mesh of 500 points, with a smearing of 0.1 eV.", "A metal's distant couplings converge slowly. In our test on 142 metals of up to 16 atoms, by the force theorem, a k-mesh 1.5 times as fine, with the couplings faded out by 36 Å, changed the mean-field temperature by a median 1%. It changed those stiffnesses and magnon speeds that we would give as values by a median 3%, and one in ten by over 14%, and it reversed the order's stability against small turns in 9 of the metals.", "The remaining notes are on the crystal's structure and ground state.", "Only some starts reach its moments, and DFT often gives such a metal moments that the real one lacks, so this one's may not be real."]}, "run_times": {"this_property": ["r²SCAN single point (14 atoms, 96 k-points, spin-polarised, light settings): 12 s on 4 vCPUs (AMD EPYC).", "r²SCAN single point with exchange couplings (14 atoms, 500 k-points, spin-polarised): 5.3 min on 16 vCPUs (Intel Xeon).", "UppASD, classical Heisenberg Monte Carlo temperature scan with the model's ground state and spin waves (2 spins and 628 couplings per cell, supercells of some thousands of spins): 5.1 min on 2 vCPUs (AMD EPYC).", "Together these used 95 vCPU-minutes."]}}